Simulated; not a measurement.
{"formula": "Ag2Cr2O7", "space_group": "P-1", "property": "effective masses", "method": {"name": "r²SCAN without spin–orbit coupling or phonons, as the bare bands' conductivity masses, averaged over each edge's carriers at 300 K", "program": "The DFT code and BoltzTraP2 26.3.1"}, "notes": ["A carrier's mass is the harmonic mean over directions.", "The distance to the next band is the least at one k-point, among the states within 0.1 eV of the edge.", "Coordinates of k are in the reciprocal axes of the conventional cell.", "The remaining notes are on the crystal's structure and ground state.", "A crystal with this formula and space group has been made, but this one began from another, predicted structure, and needn't have the same arrangement of atoms.", "The gap in r²SCAN is typically 20 to 30% too narrow, by our tests."], "caution": "Some of these results are doubtful; see the notes after them.", "structure": {"cell": {"a": 6.792, "b": 6.983, "c": 7.045, "alpha": 66.88, "beta": 81.02, "gamma": 81.09}, "sites": [["Ag", "2i", 0.0636, 0.2349, 0.2458], ["Ag", "2i", 0.3572, 0.4064, 0.7275], ["Cr", "2i", 0.1323, 0.729, 0.2454], ["Cr", "2i", 0.406, 0.8735, 0.8157], ["O", "2i", -0.0172, 0.6178, 0.167], ["O", "2i", 0.0124, 0.8548, 0.3854], ["O", "2i", 0.2523, 0.9105, 0.0273], ["O", "2i", 0.2826, 0.7449, 0.7323], ["O", "2i", 0.3039, 0.5548, 0.3689], ["O", "2i", 0.4403, 0.1051, 0.6521], ["O", "2i", 0.3843, 0.2617, 0.0973]], "relaxed_in": "r²SCAN", "starting_structure": "a calculated one from the Alexandria database"}, "values": {"electron_mass_mₑ": 4.5, "electron_masses_by_direction_mₑ": {"at 19° from [11−1]": 3.7, "at 16° from [101]": 4.0, "at 15° from [1−1−1]": 7.1}, "electron_density_of_states_mass_mₑ": 6.1, "effective_density_of_conduction_states_at_300_K_per_cm3": 3.7e+20, "conduction_bottom_at": "near k = (−0.2, 0.23, 0.39)", "distance_to_the_next_conduction_band_eV": 0.03, "hole_mass_mₑ": 5.4, "hole_masses_by_direction_mₑ": {"at 10° from b": 3.6, "at 3° from the normal to the bc plane": 4.9, "at 12° from the normal to the ab plane": 14}, "hole_density_of_states_mass_mₑ": 6.5, "effective_density_of_valence_states_at_300_K_per_cm3": 4.2e+20, "valence_top_at": "near k = (0, 0.59, 0.33)", "distance_to_the_next_valence_band_eV": 0.0}, "ground_state": {"method": "r²SCAN", "program": "dft", "energy_above_hull_meV_per_atom": 0, "magnetic_order": "none"}, "notes_on_the_results": {"notes": ["A check of the slopes at some points suggests that the interpolation makes the electrons about 11% too heavy.", "The remaining notes are on the crystal's structure and ground state.", "The crystal's relaxation moved far from the starting structure."], "on_the_method": {"known_error": "We have no test on bands as narrow as its electrons' and holes', whose masses depend strongly on the functional, and whose real carriers often hop as small polarons."}}, "run_times": {"this_property": ["r²SCAN single point with band energies, 5 runs (22 atoms, 36 k-points): from 7 s (bands at 28 k-points) to 54 s (bands at 320 k-points) on 16 vCPUs, summing to 2.2 min.", "r²SCAN single point with band energies (22 atoms, 36 k-points, bands at 2 k-points): 21 s on 4 vCPUs (Intel Xeon).", "BoltzTraP2, band interpolation and Boltzmann transport (22 atoms, 12 bands, 357 irreducible k-points): 12 s on 4 vCPUs (AMD EPYC).", "Together these used 38 vCPU-minutes."]}}